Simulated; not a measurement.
{"formula": "TiSe", "space_group": "P2_1/m", "property": "band gap", "method": {"name": "HSE06, without phonons or spin–orbit coupling", "program": "dft", "known_error": "In our tests HSE06 closed several narrow gaps, of up to 0.3 eV, and an optical one of 0.75 eV. A zero can also be false where the real crystal has a lower symmetry."}, "notes": ["The calculation keeps the crystal's symmetry, so it could miss a gap that needs orbitals or charges to order, or atoms to pair."], "values": {"band_gap_eV": 0.0}, "structure": {"cell": {"a": 3.392, "b": 3.387, "c": 6.427, "beta": 90.53}, "sites": [["Ti", "2e", 0.2416, 0.25, 0.1303], ["Se", "2e", 0.2537, 0.25, 0.7157]], "relaxed_in": "r²SCAN+rVV10", "starting_structure": "a calculated one from the Alexandria database"}, "ground_state": {"method": "r²SCAN+rVV10", "program": "dft", "energy_above_hull_meV_per_atom": 73, "band_gap_eV": 0.0, "magnetic_order": "none"}, "notes_on_the_results": {"notes": ["The remaining notes are on the crystal's structure and ground state.", "The crystal lies 73 meV per atom above another structure of this formula, one built by analogy with a form of TiS, in space group P-6m2.", "Another structure of this formula, a measured one (COD 1538229) in space group Pnma, lies 54 meV per atom below the crystal."]}, "run_times": {"this_property": ["HSE06 single point with band energies (4 atoms, 216 k-points, bands at 11 k-points): 15 s on 16 vCPUs (AMD EPYC).", "HSE06 single point (4 atoms, 216 k-points): 13 s on 16 vCPUs (AMD EPYC).", "Together these used 7.5 vCPU-minutes."]}}